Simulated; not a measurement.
{"property": "migration barrier of a dopant or an impurity", "host": "SiC", "host_structure": "3C", "guest": "Mg", "defect": "interstitial Mg", "charge": 2, "unpaired_electrons": 0, "choice_of_charge": "Only this charge was tried. It needn't be the stable one at a given Fermi level.", "definition": "The highest point of the lowest path that was found on which the guest can travel without end in at least one direction, counted from the defect's lowest form (a form is a relaxed local minimum), at a fixed charge and spin. As for diffusion in equilibrium, the path needn't pass through that form, though a guest that starts there has to get out of it first. The guest may take a host atom's site while that atom stays beside it (within 3.3 Å for the lowest form, unless the path has a lower one, and about 4.7 Å on the way, or 0.3 Å more in the larger cell). It leaves out the energy to form the defect, and any trapping at others.", "method": "Plane-wave PAW DFT in our DFT code, on the host's r²SCAN lattice, with the supercell fixed and all atoms free. Forms were relaxed from many starts and joined by climbing-image elastic bands, in r²SCAN at 420 eV, in 128 sites with one mean-value k-point. The search then went on from its low forms and hops in 250 sites with one mean-value k-point. In all it took 56 relaxations and 33 bands in r²SCAN. r²SCAN's barrier is from single points on the deciding structures, at 520 eV with 2×2×2 k-points. HSE06's adds to each of those the change from r²SCAN to HSE06 in the 128-site cell, where both relaxed the forms and the bands. HSE06 had no search of its own. The barrier has no spin polarisation. Single points at 420 eV, with the searches' k-points, then tested the lowest form and the highest saddle against r²SCAN's triplet and, if that lay under 2.5 eV above, against a start with opposite spins. Warnings about magnetism can come from those. A charged cell has a uniform background, and no correction, which would nearly cancel in a barrier. There is no zero-point, thermal, spin–orbit or added dispersion term.", "known_errors": "Against measured barriers of interstitials, r²SCAN missed 13 in covalent semiconductors, mostly silicon, by 0.11 eV on average (at worst 0.75 too low); 5 of H, Li and He in TiO₂, SnO₂ and In₂O₃ by 0.42 eV on average (at worst 1.15 too low); and 10 loosely measured ones, most in nitrides, by 0.43 eV on average (at worst 1.15 too low). HSE06 did about as well. None was of a halogen or in HfO₂, ZrO₂ or Al₂O₃, and a measured barrier can include trapping or be along a harder direction. The search can miss a lower form or path. A second one, with other random starts and twice the effort, moved 3 of 97 barriers by over 0.1 eV. VASP, on the same structures, came within 0.02 eV of 18 r²SCAN barriers of closed-shell defects in hosts with a gap, on average, and 0.11 at worst.", "migration_barrier_eV": {"r2SCAN": 2.61, "HSE06": 2.61}, "r2SCAN_barrier_is_for_travel": "in all three dimensions", "directions": {"about": "These are r²SCAN's as relaxed, and those by extent count from form A. Directions and planes are in the conventional cell, and stand for their equivalents, which together may span more dimensions than one path does. All but the lowest had a lighter search, and so are upper bounds.", "r2SCAN_barriers_by_extent_of_travel_eV": {"in all three dimensions": 2.61}}, "path": {"about": "Structures and energies here are r²SCAN's as relaxed, before the final single points, and energies count from form A. A letter stands for all of a form's copies by symmetry, and a hop may be taken either way. Up to five of the lowest forms are listed, with those on the path. Other atoms than those named may lie well off their sites.", "forms": {"A": {"r2SCAN_energy_eV": 0.0, "is": "Mg between the sites. Nearest to the guest are 4 C at 1.94 to 1.95 Å and 6 Si at 2.36 Å."}, "B": {"r2SCAN_energy_eV": 1.49, "is": "Mg between the sites. Nearest to the guest are 4 Si at 2.15 Å and 6 C at 2.18 Å."}, "C": {"r2SCAN_energy_eV": 2.18, "is": "Mg 0.3 Å from a site of Si, with a displaced Si atom 2.4 Å from it. Nearest to the guest are 2 C at 1.97 Å, 2 C at 2.24 to 2.25 Å and 1 Si at 2.42 Å."}}, "hops": [{"hop": 1, "between": ["A", "B"], "largest_moves": "Mg by 1.9 Å", "r2SCAN_energies_along_it_eV": [0.0, 1.17, 2.61, 2.0, 1.49], "is_the_highest": true}], "a_sequence_of_hops_that_repeats": [1, 1], "at_the_highest_saddle": "Nearest to the guest are 3 C at 1.94 Å and 3 Si at 2.14 Å."}, "r2SCAN_as_relaxed_by_sites_in_the_supercell_eV": {"128": 2.66, "250": 2.61, "128, for the larger cell's form and saddle": 2.66}, "structures": {"about": "The cells are the host's r²SCAN ones. The atoms are those within 4.5 Å of the guest, in Å from it, as r²SCAN relaxed them. The saddle needn't lie beside the lowest form.", "space_group": "F-43m (216)", "conventional_cell_ang": [[4.356, 0.0, 0.0], [0.0, 4.356, 0.0], [0.0, 0.0, 4.356]], "supercell_ang": [[0.0, 10.891, 10.891], [10.891, 0.0, 10.891], [10.891, 10.891, 0.0]], "lowest_form": ["Mg 0.00 0.00 0.00", "C -1.12 1.12 1.12", "C -1.12 -1.12 -1.12", "C 1.12 1.12 -1.12", "C 1.12 -1.12 1.12", "Si -2.36 0.00 0.00", "Si 0.00 2.36 0.00", "Si 0.00 0.00 2.36", "Si 0.00 -2.36 0.00", "Si 0.00 0.00 -2.36", "Si 2.36 0.00 0.00", "C 1.11 1.11 3.30", "C 1.11 3.30 1.11", "C 1.11 -3.30 -1.11", "C -1.11 -3.30 1.11", "C -1.11 3.30 -1.11", "C -1.11 -1.11 3.30", "C 3.31 1.11 1.11", "C 1.11 -1.11 -3.30", "C -3.30 -1.11 1.11", "C -1.11 1.11 -3.31", "C 3.31 -1.11 -1.11", "C -3.31 1.11 -1.11", "Si 2.19 2.19 2.19", "Si -2.19 -2.19 2.19", "Si 2.19 -2.19 -2.19", "Si -2.19 2.19 -2.19", "Si -2.21 2.21 2.21", "Si -2.21 -2.21 -2.21", "Si 2.21 2.21 -2.21", "Si 2.21 -2.21 2.21"], "highest_saddle": ["Mg 0.00 0.00 0.00", "C -0.51 -1.80 -0.51", "C -0.51 0.51 1.80", "C 1.80 0.51 -0.51", "Si -1.88 -0.73 0.73", "Si 0.73 1.88 0.73", "Si 0.73 -0.73 -1.88", "Si -1.56 1.57 -1.57", "C -2.66 0.46 -0.46", "C -0.45 2.67 -0.46", "C -0.45 0.46 -2.67", "C 1.68 -1.68 1.68", "Si 0.62 -0.62 2.84", "Si 0.62 -2.84 0.62", "Si 2.84 -0.62 0.62", "Si -1.59 1.60 2.85", "Si -1.59 -2.85 -1.60", "Si 2.85 1.60 -1.60", "C 1.80 -1.80 -2.76", "C 1.80 2.76 1.80", "C -2.76 -1.80 1.80", "Si -3.76 -0.64 -1.58", "Si -3.76 1.58 0.64", "Si -1.57 3.76 0.64", "Si -1.57 -0.64 -3.76", "Si 0.64 1.58 -3.76", "Si 0.64 3.76 -1.58", "C -2.66 -1.72 -2.66", "C -2.66 2.66 1.72", "C 1.72 2.66 -2.66", "C -0.48 -1.71 3.89", "C 1.71 -3.89 -0.48", "C -0.48 -3.89 1.71", "C 1.71 0.48 3.89", "C 3.89 -1.71 -0.48", "C 3.89 0.48 1.71", "Si -1.56 -2.84 2.84", "Si 2.84 -2.84 -1.56", "Si 2.84 1.56 2.84"]}, "warnings_in_any_run_including_those_set_aside": {"cutoff_below_recommended": "The cutoff of 420 eV is below the recommended 500 eV.", "neb_end_point": "The first end point is at least 1.523 eV higher than another geometry on the same side of the energy maximum, so the barrier from this end point is underestimated.", "lost_moment": "An atom or the cell lost its initial magnetic moment."}, "run_times": ["a first look at one charge, with several r²SCAN relaxations side by side, in our DFT code (129 atoms): 78 s on 16 vCPUs (AMD EPYC).", "a stretch of the search, which is many r²SCAN relaxations and elastic bands, in our DFT code, 2 runs (129 to 251 atoms): 648 to 2,259 s each on 16 vCPUs (AMD EPYC).", "r²SCAN single point, in our DFT code, 2 runs (129 atoms): 21 to 22 s each on 16 vCPUs (AMD EPYC).", "r²SCAN single point, at the higher cutoff and on the finer mesh, in our DFT code, 2 runs (251 atoms): 102 to 136 s each on 16 vCPUs (AMD EPYC).", "relaxations in r²SCAN and then in HSE06, in our DFT code (129 atoms): 70 s on 16 vCPUs (AMD EPYC).", "elastic bands in r²SCAN and then in HSE06, with their ends' relaxations, in our DFT code (129 atoms): 245 s on 16 vCPUs (AMD EPYC).", "HSE06 single point, in our DFT code (129 atoms): 58 s on 16 vCPUs (AMD EPYC).", "r²SCAN single points that test a closed shell against spin-polarised states, in our DFT code (251 atoms): 220 s on 16 vCPUs (AMD EPYC).", "r²SCAN and HSE06 single points that test a closed shell against spin-polarised states, in our DFT code, 2 runs (129 atoms): 310 to 409 s each on 16 vCPUs (AMD EPYC)."]}